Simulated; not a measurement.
{"formula": "SrPbSe2", "space_group": "P4/mmm", "property": "orbital make-up of the electronic states", "method": {"name": "r²SCAN+rVV10, with Löwdin's projections of the states", "program": "our DFT code", "known_error": "In our tests on 61 crystals, our DFT code and VASP agreed within 0.05 eV on a centre and 1 point on a share nine times in ten, but another choice of orbitals often changes a share by 10 to 60% of itself, and typically moves a centre by 0.1 eV, or by 0.3 for an early metal's d and 0.7 for a metal's p."}, "notes": ["Our DFT code projects the states on free atoms' orbitals, made orthogonal by Löwdin's method, and our own script averages over energy, so counts and shares are approximate.", "A shell's centre is the mean energy of the middle 80% of its filled states, over all its element's atoms, and its marks are the means around their 10% and 90% points. Its count includes its share of the bonds, so a formally empty shell has one too.", "Energies are from the valence-band top, and states are counted down to −17 eV. A shell may have gaps between its marks, so its centre is a mean and needn't be a level. Weight in a distant band can pull a mark far out, and the centre too.", "The shares of the highest filled and the lowest empty state are means over any states that are degenerate with them. Those within 0.3 eV can differ, since a flatter band nearby can outweigh that state.", "The rest of the states lies in shells that aren't named, such as most elements' outer s, or in no orbital, as between the atoms. Most metals' empty p shells aren't projected on, so their neighbours' counts and shares take in part of that weight.", "The empty d shell of Sr is projected on for the shares, and not for the counts.", "The d shell of Sr is wide enough to take in part of the neighbours' states, so its weight in the filled states can be too high.", "These states are calculated without spin–orbit coupling, which would split Pb 6p and Se 4p, and could mix or swap the make-up of the band edges.", "The remaining notes are on the crystal's structure and ground state.", "The ground state's two gaps alone don't show whether spin–orbit coupling has inverted the bands.", "Without spin–orbit coupling, the gap in r²SCAN+rVV10 of a compound of Pb, Bi or Po can be far wider than the real one, as it is in PbTe and Bi₂Te₃.", "With spin–orbit coupling a gap in r²SCAN+rVV10 is usually too narrow, unless the bands are inverted, so it needn't be nearer the real one than the gap without."], "values": {"filled_shells": {"Pb 6s": {"electrons_per_atom": 1.9, "centre_eV": -7.39, "lower_mark_eV": -9.4, "upper_mark_eV": -1.9}, "Pb 6p": {"electrons_per_atom": 1.7, "centre_eV": null, "lower_mark_eV": null, "upper_mark_eV": -1.4}, "Se 4p": {"electrons_per_atom": 5.0, "centre_eV": -2.05, "lower_mark_eV": -3.6, "upper_mark_eV": -1.0}}, "shares_within_0.3_eV_of_the_valence_band_top_percent": {"Se 4p": 55, "Pb 6s": 27, "Sr 4d": 10, "Pb 6p": 7, "the rest": 2}, "shares_within_0.3_eV_of_the_conduction_band_bottom_percent": {"Pb 6p": 76, "Se 4p": 5, "Pb 6s": 1, "the rest": 18}, "shares_of_the_highest_filled_state_percent": {"Se 4p": 53, "Pb 6s": 33, "Sr 4d": 14}, "shares_of_the_lowest_empty_state_percent": {"Pb 6p": 81, "the rest": 19}}, "structure": {"cell": {"a": 4.379, "c": 6.189}, "sites": [["Sr", "1a", 0, 0, 0], ["Pb", "1d", 0.5, 0.5, 0.5], ["Se", "1b", 0, 0, 0.5], ["Se", "1c", 0.5, 0.5, 0]], "relaxed_in": "r²SCAN+rVV10", "starting_structure": "a calculated one from the Alexandria database"}, "ground_state": {"method": "r²SCAN+rVV10", "program": "our DFT code", "energy_above_hull_meV_per_atom": 0, "magnetic_order": "none"}, "notes_on_the_results": {"notes": ["Part of Pb 6p lies far down, among the s bands, which pull its lower mark down to −11.2 eV, and can pull its centre too, which comes out at −3.54 eV, so neither is given as a value."]}, "run_times": {"this_property": ["Our DFT code, r²SCAN+rVV10 single point with density of states, 2 runs (4 atoms, 144 k-points, 1,521-point k-mesh for the density of states): 23 s each on 4 vCPUs (Intel Xeon).", "Of these, the runs added for the analysis of the shells (methods run: r²SCAN+rVV10) used 92 vCPU-seconds.", "Of these, the runs added for the analysis of the band edges (methods run: r²SCAN+rVV10) used 92 vCPU-seconds.", "A calculation may also rest on runs that weren't added for it."]}}